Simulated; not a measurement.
{"formula": "InTiSn2Cl8", "space_group": "P-1", "property": "band gap", "method": {"name": "HSE06, without phonons or spin–orbit coupling, but for the values that name the coupling", "program": "dft", "known_error": "In our tests on 44 magnetic insulators of 3d metals, HSE06 missed the measured gap, mostly an edge of absorption, by 0.7 eV on average, and was usually too wide."}, "notes": ["The least direct gap is taken within one spin.", "HSE06's band edges were sought on its k-mesh, at points where the ground state's bands lie at or near their edges, and where its own levels pointed to a narrower gap. So a place that symmetry doesn't fix is usually taken from those bands, and is only rough.", "Excitations within a partly filled d shell can absorb light far below this gap.", "That is with the moments along c, and is only an estimate, since a magnet's band edges may be other states in the two methods.", "Coordinates of k are in the reciprocal axes of the conventional cell.", "The remaining notes are on the crystal's structure and ground state.", "r²SCAN+U+rVV10 can choose the wrong magnetic order, or give one to a crystal that really has none.", "A U can give moments to a compound with one d electron that really has none, as it does the metal SrVO₃, and VO₂, whose ions really pair."], "caution": "The crystal's structure or ground state is in some doubt; see the notes after the results.", "structure": {"cell": {"a": 6.076, "b": 6.394, "c": 8.883, "alpha": 88.43, "beta": 80.04, "gamma": 90.93}, "sites": [["In", "1a", 0, 0, 0], ["Ti", "1b", 0, 0, 0.5], ["Sn", "2i", 0.4979, 0.5192, 0.2516], ["Cl", "2i", 0.2199, 0.337, 0.4809], ["Cl", "2i", 0.231, 0.8757, 0.6693], ["Cl", "2i", 0.2561, 0.8686, 0.2734], ["Cl", "2i", 0.2387, 0.3941, 0.0749]], "relaxed_in": "r²SCAN+U+rVV10 (U = 1.4 eV on Ti)", "starting_structure": "a calculated one from the Alexandria database"}, "values": {"band_gap_eV": 2.59, "gap_type": "indirect", "valence_top_at": "zone-boundary point k = (0, 0.5, 0.5)", "conduction_bottom_at": "near k = (0.38, −0.14, 0.5)", "least_direct_gap_eV": 2.66, "least_direct_gap_at": "zone-boundary point k = (0.5, 0, 0.5)", "band_gap_with_spin_orbit_eV": 2.59, "sizes_of_the_largest_moments_within_atomic_spheres_μB": {"Ti": 0.82}}, "ground_state": {"method": "r²SCAN+U+rVV10", "program": "dft", "energy_above_hull_meV_per_atom": 74, "band_gap_eV": 1.7, "band_gap_with_spin_orbit_eV": 1.7, "magnetic_order": "ferromagnetic", "kind_of_order_is_decided_in_this_method": false}, "notes_on_the_results": {"notes": ["Both edges belong to the majority spin.", "Spin–orbit coupling doesn't change the gap in r²SCAN+U+rVV10 on this structure, and so is taken not to change HSE06's.", "The remaining notes are on the crystal's structure and ground state.", "The crystal's relaxation moved far from the starting structure.", "The magnetic order is undecided, since the lowest states are too close to rank with confidence.", "The gap depends on the order: in r²SCAN+U+rVV10 and on the same k-points, another state, with opposed spins and no net moment, has a gap that is 0.10 eV wider."]}, "run_times": {"this_property": ["HSE06 single point with band energies (12 atoms, 24 k-points, bands at 6 k-points, spin-polarised): 60 s on 16 vCPUs (Intel Xeon)."]}}